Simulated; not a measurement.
{"formula": "ScHfCu2Sn2", "space_group": "P3m1", "property": "orbital make-up of the electronic states", "method": {"name": "r²SCAN, with Löwdin's projections of the states", "program": "our DFT code", "known_error": "In our tests on 61 crystals, our DFT code and VASP agreed within 0.05 eV on a centre and 1 point on a share nine times in ten, but another choice of orbitals often changes a share by 10 to 60% of itself, and typically moves a centre by 0.1 eV, or by 0.3 for an early metal's d and 0.7 for a metal's p."}, "notes": ["Our DFT code projects the states on free atoms' orbitals, made orthogonal by Löwdin's method, and our own script averages over energy, so counts and shares are approximate.", "A shell's centre is the mean energy of the middle 80% of its filled states, over all its element's atoms, and its marks are the means around their 10% and 90% points. Its count includes its share of the bonds, so a formally empty shell has one too.", "Energies are from the Fermi level, and states are counted down to −12 eV, or −17 for Sc 3d, Hf 5d, Sn 5s and Sn 5p. A shell may have gaps between its marks, so its centre is a mean and needn't be a level. Weight in a distant band can pull a mark far out, and the centre too.", "Densities of states are of both spins, and are converged to about 5%, except beside narrow peaks and in dips. Those at the Fermi level are averaged over about 0.1 eV, so beside a steep edge they take in its tail.", "The rest of the states lies in shells that aren't named, such as most elements' outer s, or in no orbital, as between the atoms. Most metals' empty p shells aren't projected on, so their neighbours' counts and shares take in part of that weight.", "The d shell of Sc is wide enough to take in part of the neighbours' states, so its weight in the filled states and at the Fermi level can be too high.", "These states are calculated without spin–orbit coupling, which would split Hf 5d and Sn 5p."], "values": {"filled_shells": {"Sc 3d": {"electrons_per_atom": 2.0, "centre_eV": -2.23, "lower_mark_eV": -6.0, "upper_mark_eV": -0.3}, "Hf 5d": {"electrons_per_atom": 3.2, "centre_eV": -2.67, "lower_mark_eV": -6.7, "upper_mark_eV": -0.5}, "Cu 3d": {"electrons_per_atom": 9.7, "centre_eV": -3.88, "lower_mark_eV": -4.6, "upper_mark_eV": -2.9}, "Sn 5s": {"electrons_per_atom": 1.4, "centre_eV": -8.51, "lower_mark_eV": -9.9, "upper_mark_eV": -4.3}, "Sn 5p": {"electrons_per_atom": 3.3, "centre_eV": -3.39, "lower_mark_eV": -5.8, "upper_mark_eV": -1.4}}, "states_at_the_fermi_level_per_eV_per_atom": 0.37, "mean_states_per_eV_per_atom_in_ranges_from_the_fermi_level": {"−1.5 to 0 eV": 0.36, "−0.3 to 0 eV": 0.36, "0 to 0.3 eV": 0.39, "0 to 1.5 eV": 0.6}, "shares_at_the_fermi_level_percent": {"Hf 5d": 40, "Sc 3d": 30, "Sn 5p": 13, "Cu 3d": 8, "Sn 5s": 1, "the rest": 8}, "states_at_the_fermi_level_per_eV_per_atom_of_its_element": {"Sc 3d": 0.67, "Hf 5d": 0.9, "Cu 3d": 0.091, "Sn 5s": 0.01, "Sn 5p": 0.14}}, "structure": {"cell": {"a": 4.41, "c": 6.665}, "sites": [["Sc", "1a", 0, 0, 0], ["Hf", "1a", 0, 0, 0.4994], ["Cu", "1b", "1/3", "2/3", 0.1754], ["Cu", "1c", "2/3", "1/3", 0.6624], ["Sn", "1b", "1/3", "2/3", 0.7617], ["Sn", "1c", "2/3", "1/3", 0.2569]], "relaxed_in": "r²SCAN", "starting_structure": "a calculated one from the Open Quantum Materials Database"}, "ground_state": {"method": "r²SCAN", "program": "our DFT code", "energy_above_hull_meV_per_atom": 14, "magnetic_order": "none"}, "notes_on_the_results": {"notes": ["Within 1.5 eV of the Fermi level the density of states, per eV and atom and averaged over about 0.1 eV, is highest (1.17) at +1.35 eV. Within 1.5 eV of the Fermi level it is lowest (0.13) at −0.70 eV."]}, "run_times": {"this_property": ["Our DFT code, r²SCAN single point with density of states (6 atoms, 486 k-points, 2,890-point k-mesh for the density of states): 25 s on 16 vCPUs (AMD EPYC)."]}}